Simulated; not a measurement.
{"formula": "FeNiRhCu", "space_group": "F-43m", "property": "orbital make-up of the electronic states", "method": {"name": "r²SCAN, with Löwdin's projections of the states", "program": "our DFT code", "known_error": "In our tests on 61 crystals, our DFT code and VASP agreed within 0.05 eV on a centre and 1 point on a share nine times in ten, but another choice of orbitals often changes a share by 10 to 60% of itself, and typically moves a centre by 0.1 eV, or by 0.3 for an early metal's d and 0.7 for a metal's p."}, "notes": ["Our DFT code projects the states on free atoms' orbitals, made orthogonal by Löwdin's method, and our own script averages over energy, so counts and shares are approximate.", "A shell's centre is the mean energy of the middle 80% of its filled states, over all its element's atoms, and its marks are the means around their 10% and 90% points. Its count includes its share of the bonds, so a formally empty shell has one too.", "Energies are from the Fermi level, and states are counted down to −12 eV. A shell may have gaps between its marks, so its centre is a mean and needn't be a level. Weight in a distant band can pull a mark far out, and the centre too.", "Densities of states are of both spins, and are converged to about 5%, except beside narrow peaks and in dips. Those at the Fermi level are averaged over about 0.1 eV, so beside a steep edge they take in its tail.", "The rest of the states lies in shells that aren't named, such as most elements' outer s, or in no orbital, as between the atoms. Most metals' empty p shells aren't projected on, so their neighbours' counts and shares take in part of that weight.", "The remaining notes are on the crystal's structure and ground state.", "r²SCAN puts the magnetic metals Cr, Fe and Co too low in energy beside many of their compounds, so one that has been made can seem unstable, most of all where that element is among its competing phases.", "r²SCAN can give a metal moments that are too large, or that the real one lacks, and can choose the wrong order."], "structure": {"cell": {"a": 5.791}, "sites": [["Fe", "4a", 0, 0, 0], ["Ni", "4c", 0.25, 0.25, 0.25], ["Rh", "4d", 0.75, 0.75, 0.75], ["Cu", "4b", 0.5, 0.5, 0.5]], "relaxed_in": "r²SCAN", "starting_structure": "a calculated one from the Alexandria database"}, "values": {"filled_shells": {"Fe 3d": {"electrons_per_atom": 6.5, "centre_eV": -3.4, "lower_mark_eV": -5.1, "upper_mark_eV": -1.1}, "Ni 3d": {"electrons_per_atom": 8.8, "centre_eV": -1.99, "lower_mark_eV": -3.9, "upper_mark_eV": -0.7}, "Rh 4d": {"electrons_per_atom": 8.5, "centre_eV": -2.74, "lower_mark_eV": -5.0, "upper_mark_eV": -0.7}, "Cu 3d": {"electrons_per_atom": 9.7, "centre_eV": -2.53, "lower_mark_eV": -4.2, "upper_mark_eV": -0.9}}, "states_at_the_fermi_level_per_eV_per_atom": 0.33, "mean_states_per_eV_per_atom_in_ranges_from_the_fermi_level": {"−1.5 to 0 eV": 1.53, "−0.3 to 0 eV": 0.67, "0 to 0.3 eV": 0.24, "0 to 1.5 eV": 0.57}, "shares_at_the_fermi_level_percent": {"Ni 3d": 26, "Rh 4d": 26, "Fe 3d": 16, "Cu 3d": 13, "the rest": 20}, "states_at_the_fermi_level_per_eV_per_atom_of_its_element": {"Fe 3d": 0.21, "Ni 3d": 0.35, "Rh 4d": 0.34, "Cu 3d": 0.17}}, "ground_state": {"method": "r²SCAN", "program": "our DFT code", "energy_above_hull_meV_per_atom": 61, "magnetic_order": "ferromagnetic"}, "notes_on_the_results": {"notes": ["Within 1.5 eV of the Fermi level the density of states, per eV and atom and averaged over about 0.1 eV, is highest (2.27) at −1.10 eV. Within 1.5 eV of the Fermi level it is lowest (0.17) at +0.35 eV."]}, "run_times": {"this_property": ["Our DFT code, r²SCAN single point with density of states (4 atoms, 11×11×11 k-mesh, 20×20×20 k-mesh for the density of states, spin-polarised): 59 s on 4 vCPUs (AMD EPYC)."]}}